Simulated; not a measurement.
{"material": "amorphous Zr₉₁La₉ oxide", "family": "optical oxide films and glasses", "design": {"base": "Zr", "second": "La", "second_percent": 9, "third": null, "third_percent": 0, "fourth": null, "fourth_percent": 0}, "nominal_atomic_percent": {"La": 3.05, "O": 66.16, "Zr": 30.8}, "method": "One cell of this glass, which learned potentials quenched from the melt and DFT then relaxed. One cell's values scatter about the glass's. Springs kept the hot anions from pairing. So fast a quench leaves more disorder than a real glass has, and the composition may really crystallise or unmix. VASP then calculated the cells in r²SCAN+rVV10 at one k-point, without spin. A cell counts as relaxed if no force is over 0.15 eV/Å. A learned potential proposes how the ions follow a strain or a field, and directions in which it slides are pinned. That can leave one cell's modulus a fifth too high. The moduli are Voigt's averages, an upper bound. Neighbours are counted within 1.32 times the cation's usual distance to its three nearest anions, and their means are over the cations. The mean bond length averages each kind of bond's median. The formation energy is from the elements' crystals and molecules, whose runs had their own cutoff and k-meshes, with no correction. The electrons' responses are plain r²SCAN's. The spectrum is of independent electrons on a finer mesh, with the empty bands raised by HSE06's shift. Tauc's line is fitted where α is 30,000 to 200,000 per cm, and no gap is given where it ends well below the cells' lowest transitions. The index is at 633 nm, from ε∞ in a finite field, with that spectrum's dispersion.", "check_against_measurements": {"summary": "Against measurements on dense films and bulk glasses of oxides and oxynitrides, this method's mean error, and its root-mean-square error in a change, were: density 1% low and 5% (45 cases); Young's modulus 18% low and 21% (29 cases); index 1% high and 3% (34 cases); dielectric constant κ 3% low and 37% (76 cases); Tauc gap 13% low and 23% (31 cases, and 1 with no value). Over amorphous materials of all sorts, they were 1% high and 2% for 50 bond lengths, and 1% high and 13% for 53 coordination numbers. No formation energy or thermal conductivity was compared.", "properties": {"density": {"bar": "met", "least_change_taken_as_resolved": "12%"}, "Young's modulus": {"bar": "missed, with an error in a change of 21% (23% among films), against a bar of 11% and 64% for predicting no change", "least_change_taken_as_resolved": "26%"}, "refractive index": {"bar": "missed, with an error in a change of 4.1% among films, against a bar of 3.5% and 19% for predicting no change", "least_change_taken_as_resolved": "7%"}, "dielectric constant κ": {"bar": "missed, with an error in a change of 37% (45% among films), against a bar of 15% and 90% for predicting no change", "least_change_taken_as_resolved": "57%"}, "Tauc gap": {"bar": "missed, with an error in a change of 23%, against a bar of 9% and 39% for predicting no change", "least_change_taken_as_resolved": "26%"}, "mean bond length": {"bar": "missed, with an error in a change of 2.7% among films, against a bar of 2% and 22% for predicting no change", "least_change_taken_as_resolved": "4%"}, "mean coordination number": {"bar": "missed, with an error in a change of 13% (15% among films), against a bar of 10% and 69% for predicting no change", "least_change_taken_as_resolved": "17%"}}}, "known_limit": "In the comparison with measurements, five of nine films with much La or Zr had a calculated κ of 1.6 to 1.8 times the measured one, though two of LaLuO₃ had a third too little. So a rise in κ that comes from adding either may not be real.", "atoms_in_the_cell": {"La": 4, "O": 66, "Zr": 30}, "density_g_per_cm3": 5.717, "youngs_modulus_gpa": 148.466, "mean_coordination": 6.794, "mean_bond_length_angstrom": 2.183, "formation_energy_ev_per_atom": -3.705, "bulk_modulus_gpa": 111.35, "shear_modulus_gpa": 58.095, "failures": [], "structure_from_the_learned_potential": {"cubic_cell_side_angstrom": 10.834, "positions_angstrom": {"La": [[5.572, 8.235, 4.257], [3.155, 3.183, 0.238], [0.514, 1.244, 2.233], [6.344, 1.05, 5.306]], "O": [[10.003, 4.754, 8.183], [9.729, 10.613, 0.967], [6.801, 6.383, 5.217], [1.853, 10.105, 2.301], [6.527, 10.096, 7.714], [7.769, 8.213, 0.541], [1.042, 6.294, 6.918], [0.575, 8.281, 0.858], [6.147, 5.844, 0.115], [2.976, 4.252, 6.771], [10.093, 8.299, 6.276], [4.932, 5.551, 7.612], [2.507, 5.878, 9.322], [6.469, 2.661, 8.561], [1.799, 9.085, 4.754], [0.793, 4.717, 0.953], [8.443, 4.759, 0.62], [3.411, 2.092, 8.876], [1.925, 6.61, 2.464], [8.764, 6.098, 6.497], [7.36, 5.149, 8.601], [0.279, 8.593, 8.626], [9.846, 3.285, 6.203], [9.764, 0.948, 3.772], [3.346, 7.857, 0.058], [5.337, 3.299, 1.195], [7.719, 8.953, 5.545], [7.651, 7.859, 3.055], [2.907, 8.076, 7.538], [10.003, 2.504, 0.746], [5.139, 7.816, 6.522], [4.536, 10.128, 5.46], [5.699, 7.705, 8.991], [8.484, 0.959, 6.414], [7.056, 2.705, 3.425], [10.601, 6.27, 9.99], [1.818, 1.283, 4.255], [8.225, 7.964, 8.281], [5.701, 6.08, 2.749], [1.932, 10.52, 10.295], [3.58, 6.674, 4.6], [1.037, 3.295, 9.117], [4.061, 0.977, 0.924], [10.572, 6.62, 3.848], [7.477, 2.277, 0.772], [4.714, 4.186, 9.689], [10.775, 10.692, 6.82], [8.158, 5.162, 3.134], [2.534, 3.79, 2.818], [4.794, 9.928, 9.729], [4.551, 4.193, 4.304], [10.744, 0.846, 9.522], [8.727, 10.242, 9.241], [7.054, 10.732, 0.437], [1.341, 2.167, 6.646], [3.511, 5.455, 0.819], [4.48, 1.397, 3.6], [8.78, 2.923, 9.371], [4.317, 9.476, 2.514], [2.582, 10.511, 7.452], [6.88, 10.739, 3.119], [10.342, 3.38, 3.157], [1.327, 4.266, 4.975], [4.361, 2.065, 6.193], [6.731, 3.606, 6.1], [9.845, 9.059, 3.304]], "Zr": [[1.251, 9.046, 6.74], [10.072, 6.83, 8.004], [3.53, 9.83, 0.524], [4.406, 6.295, 9.842], [1.613, 6.537, 0.203], [7.401, 6.408, 1.525], [3.754, 5.512, 2.836], [6.77, 6.713, 7.352], [6.507, 4.579, 4.322], [6.86, 9.3, 9.716], [8.861, 7.355, 4.796], [0.704, 4.93, 3.192], [2.987, 2.908, 4.895], [3.237, 10.586, 3.881], [0.826, 4.177, 7.051], [8.792, 1.143, 10.422], [5.777, 1.402, 1.864], [4.497, 9.478, 7.584], [4.681, 3.321, 7.764], [8.234, 3.654, 7.501], [3.329, 6.348, 6.558], [10.376, 1.436, 5.567], [0.083, 9.709, 10.257], [8.718, 9.826, 7.1], [6.669, 3.868, 10.332], [8.604, 3.348, 2.214], [0.83, 8.374, 2.996], [8.215, 9.652, 2.109], [1.656, 1.228, 8.448], [10.345, 4.186, 10.199]]}}, "structure_relaxed_by_dft": {"cubic_cell_side_angstrom": 10.809, "positions_angstrom": {"La": [[5.568, 8.216, 4.228], [3.131, 3.19, 0.219], [0.532, 1.244, 2.209], [6.34, 1.024, 5.297]], "O": [[9.987, 4.742, 8.174], [9.703, 10.596, 0.968], [6.792, 6.369, 5.199], [1.864, 10.081, 2.287], [6.524, 10.08, 7.69], [7.748, 8.221, 0.548], [1.043, 6.292, 6.893], [0.559, 8.266, 0.865], [6.146, 5.853, 0.098], [2.98, 4.237, 6.773], [10.067, 8.266, 6.268], [4.932, 5.537, 7.591], [2.491, 5.845, 9.295], [6.461, 2.633, 8.556], [1.799, 9.048, 4.738], [0.808, 4.692, 0.95], [8.437, 4.74, 0.626], [3.404, 2.078, 8.856], [1.935, 6.597, 2.451], [8.742, 6.064, 6.484], [7.348, 5.125, 8.578], [0.292, 8.566, 8.606], [9.851, 3.286, 6.186], [9.679, 0.971, 3.705], [3.329, 7.852, 0.025], [5.316, 3.31, 1.209], [7.704, 8.947, 5.524], [7.647, 7.839, 3.047], [2.908, 8.042, 7.522], [9.979, 2.498, 0.751], [5.127, 7.786, 6.492], [4.53, 10.1, 5.445], [5.672, 7.713, 8.952], [8.478, 0.988, 6.413], [7.019, 2.694, 3.424], [10.567, 6.272, 9.987], [1.763, 1.254, 4.269], [8.211, 7.944, 8.27], [5.704, 6.055, 2.729], [1.893, 10.523, 10.295], [3.583, 6.664, 4.563], [1.034, 3.272, 9.112], [4.018, 0.998, 0.93], [10.548, 6.604, 3.822], [7.458, 2.278, 0.791], [4.712, 4.18, 9.665], [10.751, 10.665, 6.764], [8.157, 5.14, 3.138], [2.532, 3.749, 2.792], [4.776, 9.927, 9.701], [4.536, 4.191, 4.317], [10.695, 0.847, 9.481], [8.709, 10.212, 9.229], [7.015, 10.728, 0.449], [1.351, 2.166, 6.617], [3.512, 5.461, 0.807], [4.419, 1.411, 3.599], [8.751, 2.923, 9.362], [4.312, 9.466, 2.498], [2.57, 10.47, 7.442], [6.834, 10.712, 3.138], [10.342, 3.358, 3.184], [1.36, 4.286, 4.965], [4.352, 2.043, 6.187], [6.712, 3.586, 6.09], [9.827, 9.05, 3.316]], "Zr": [[1.244, 8.998, 6.724], [10.035, 6.81, 7.997], [3.507, 9.824, 0.527], [4.397, 6.29, 9.81], [1.615, 6.53, 0.198], [7.404, 6.399, 1.51], [3.759, 5.48, 2.821], [6.754, 6.689, 7.333], [6.495, 4.567, 4.317], [6.835, 9.298, 9.7], [8.844, 7.329, 4.785], [0.721, 4.912, 3.181], [2.983, 2.882, 4.888], [3.216, 10.555, 3.882], [0.842, 4.173, 7.048], [8.762, 1.147, 10.396], [5.747, 1.413, 1.867], [4.486, 9.45, 7.569], [4.678, 3.302, 7.754], [8.229, 3.622, 7.474], [3.338, 6.329, 6.518], [10.362, 1.44, 5.512], [0.055, 9.682, 10.233], [8.698, 9.808, 7.082], [6.664, 3.864, 10.31], [8.599, 3.314, 2.241], [0.829, 8.341, 2.989], [8.201, 9.654, 2.137], [1.642, 1.22, 8.428], [10.319, 4.181, 10.189]]}}, "run_times": ["melt and quench on the learned potential PET-MAD-S 1.6 (with VASP's single points, to correct its pressure), 6 runs (98 to 103 atoms): 3,134 to 9,835 s each on 4 vCPUs (AMD EPYC, Intel Xeon).", "r²SCAN+rVV10 relaxation in VASP, 6 runs (98 to 103 atoms): 296 to 1,235 s each on 16 vCPUs (AMD EPYC, Intel Xeon).", "r²SCAN response to a field in VASP, 4 runs (98 to 103 atoms): 1,962 to 3,588 s each on 16 vCPUs (AMD EPYC, Intel Xeon).", "r²SCAN+rVV10 force constants in VASP, 4 runs (98 to 103 atoms): 579 to 871 s each on 16 vCPUs (AMD EPYC).", "r²SCAN+rVV10 elastic constants in VASP, with no result: 964 s on 16 vCPUs (AMD EPYC).", "HSE06 levels in VASP, 4 runs (98 to 103 atoms): 255 to 598 s each on 16 vCPUs (AMD EPYC).", "r²SCAN optical spectrum in VASP, 4 runs (98 to 103 atoms): 699 to 2,166 s each on 16 vCPUs (AMD EPYC, Intel Xeon).", "r²SCAN+rVV10 elastic constants in VASP, 5 runs (98 to 100 atoms): 1,048 to 1,892 s each on 16 vCPUs (AMD EPYC)."]}